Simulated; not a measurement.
{"formula": "CuMoF6", "space_group": "P-1", "property": "infrared spectrum", "method": {"name": "PBEsol+U (U = 7 eV on Cu and 4.38 eV on Mo), from the harmonic vibrations at Γ and the Born charges", "program": "dft", "known_error": "In our tests of r²SCAN on 200 measured infrared and Raman lines of 41 crystals, half of the frequencies were within 1.6% and nine in ten within 7%, soft ones worst, but no intensity was compared with a measurement; none of those tests was in PBEsol+U."}, "notes": ["By symmetry, the optical modes are 9Ag, seen in Raman spectra alone; and 12Au, seen in infrared spectra alone.", "The lines are at their harmonic, transverse frequencies. Stability away from Γ wasn't calculated. Only some are described one by one, mostly the strongest. Intensities are areas, averaged over directions and for a mole of the formula as it's written. A relative one has the largest as 100, and is null where symmetry forbids the line. Only the main shares of the kinetic energy are given. A line with no motion named may still stretch bonds.", "The remaining notes are on the crystal's structure and ground state.", "The gap in r²SCAN+U may be too narrow, but a U on Mo or W can also open a gap in a crystal that is really a metal.", "r²SCAN+U can choose the wrong magnetic order, or give one to a crystal that really has none."], "caution": "Some of these results are doubtful; see the notes after them.", "structure": {"cell": {"a": 4.938, "b": 5.077, "c": 5.443, "alpha": 62.46, "beta": 88.78, "gamma": 61.71}, "sites": [["Cu", "1a", 0, 0, 0], ["Mo", "1f", 0.5, 0, 0.5], ["F", "2i", 0.1234, 0.1226, 0.2601], ["F", "2i", 0.2404, 0.1438, 0.7559], ["F", "2i", 0.4114, 0.4668, 0.2615]], "relaxed_in": "r²SCAN+U (U = 2.7 eV on Mo)", "starting_structure": "a calculated one from the Materials Project"}, "values": {"infrared_active_lines": 12, "strongest_line_cm-1": 522, "its_intensity_km_per_mol": 786, "total_intensity_km_per_mol": 2770, "highest_polar_longitudinal_frequency_cm-1": 665, "lines": [{"frequency_cm-1": 105, "symmetry": "Ag", "relative_intensity": null, "raman_active": true, "kinetic_energy": "F 100%"}, {"frequency_cm-1": 132, "symmetry": "Au", "relative_intensity": 9, "raman_active": false, "kinetic_energy": "F 79%, Cu 18%"}, {"frequency_cm-1": 143, "symmetry": "Au", "relative_intensity": 18, "raman_active": false, "kinetic_energy": "Cu 54%, F 41%"}, {"frequency_cm-1": 168, "symmetry": "Au", "relative_intensity": 9, "raman_active": false, "kinetic_energy": "F 82%, Cu 16%"}, {"frequency_cm-1": 322, "symmetry": "Au", "relative_intensity": 7, "raman_active": false, "kinetic_energy": "F 57%, Cu 28%", "motion": "stretches Cu–F"}, {"frequency_cm-1": 391, "symmetry": "Au", "relative_intensity": 9, "raman_active": false, "kinetic_energy": "F 46%, Cu 28%, Mo 26%"}, {"frequency_cm-1": 518, "symmetry": "Au", "relative_intensity": 88, "raman_active": false, "kinetic_energy": "F 81%", "motion": "stretches Mo–F and Cu–F"}, {"frequency_cm-1": 522, "symmetry": "Au", "relative_intensity": 100, "raman_active": false, "kinetic_energy": "F 79%, Mo 21%", "motion": "stretches Mo–F"}, {"frequency_cm-1": 550, "symmetry": "Au", "relative_intensity": 94, "raman_active": false, "kinetic_energy": "F 71%, Mo 28%", "motion": "stretches Mo–F"}, {"frequency_cm-1": 613, "symmetry": "Ag", "relative_intensity": null, "raman_active": true, "kinetic_energy": "F 100%", "motion": "stretches Mo–F and Cu–F"}], "all_absorbing_lines_cm-1": [132, 143, 168, 187, 207, 215, 258, 322, 391, 518, 522, 550], "their_relative_intensities": [9, 18, 9, 5, 7, 1, 6, 7, 9, 88, 100, 94]}, "ground_state": {"method": "r²SCAN+U", "program": "dft", "energy_above_hull_meV_per_atom": 0, "magnetic_order": "ferrimagnetic"}, "notes_on_the_results": {"notes": ["Perturbation theory here doesn't take r²SCAN+U with spin, so the crystal was relaxed again in PBEsol+U, with a U of 7 eV on Cu and 4.38 eV on Mo. These results are for that crystal, and the structure that is given is the one from which it began. The new cell is 2.8% larger, and its gap on the k-mesh is 1.35 eV.", "The second strongest line, at 550 cm⁻¹, is 94% as strong as the strongest, so a small error could make them change places.", "The Born charges, as means over directions and each element's atoms, are 2.58 for Cu, 4.28 for Mo and −1.14 for F."]}, "run_times": {"this_property": ["PBEsol+U single point, 4 runs (8 atoms, spin-polarised): from 6 s (48 k-points, light settings) to 16 s (90 k-points) on 4 vCPUs, summing to 42 s.", "PBEsol+U single point (8 atoms, 392 k-points, spin-polarised): 17 s on 16 vCPUs (AMD EPYC).", "PBEsol+U search for the lowest filling of the orbitals, 2 runs (8 atoms, 3×3×3 k-mesh, spin-polarised, light settings): 9 to 14 s each on 4 vCPUs.", "PBEsol+U relaxation (8 atoms, 90 k-points, spin-polarised, 8 steps): 38 s on 16 vCPUs (AMD EPYC).", "PBEsol+U single point with band energies, 3 runs (8 atoms, 392 k-points, spin-polarised): from 9 s (bands at 15 k-points) to 19 s (bands at 45 k-points) on 16 vCPUs (AMD EPYC), summing to 40 s.", "PBEsol+U DFPT Γ-point phonons, permittivity and Born charges with their ground state (8 atoms, 6×6×6 k-mesh, 6×6×6 k-mesh for the field's response in a reduced basis, spin-polarised): 3.5 min on 16 vCPUs (AMD EPYC).", "Together these used 85 vCPU-minutes."]}}